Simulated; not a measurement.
{"formula": "Zn2MnS3", "space_group": "Cc", "property": "lattice thermal conductivity", "of": {"temperature_K": 300}, "method": {"name": "the phonons' Boltzmann equation with three-phonon, four-phonon and isotope scattering but none by spins, and wave-like tunnelling between branches, on forces from r²SCAN", "program": "The DFT code, phono3py 4.13 and FourPhonon 1.3, with our own scripts for the force constants", "known_error": "In our test of r²SCAN near 300 K on 44 crystals that are bonded in three dimensions, it lay typically 13% above single crystals' measured values and 50% above polycrystals', and one in ten was off by a factor of 2. None of those was a metal or a magnet, or held hydrogen."}, "notes": ["The conductivity is a mean over directions, for the perfect lattice as it is at 0 K, whether or not that survives to this temperature.", "The force constants were fitted to the forces in 70 randomly displaced supercells, with Born charges found by perturbation theory with PBEsol+U, on the crystal as relaxed in that, with a U of 3.9 eV on Mn.", "The strongest bonds set the cubic forces' share, which says little of a loosely held atom.", "The carriers' medians are weighted by the heat that each mode carries, and that of the free path needn't be the product of the other two. These medians follow whichever modes still carry the heat, so more scattering can raise them.", "Branches are counted from the lowest at each wavevector.", "The phonons' mesh has 810 wavevectors, and a listed mode's share of the heat is that of all its equivalent wavevectors together. The modes nearest Γ also stand for the longer waves that the mesh misses, so their shares, and those of the lowest frequencies, depend on the mesh. The four-phonon rates are sampled at random, so the lifetime and share of a mode that is scattered mostly that way can be far off.", "Tunnelling between branches is in the conductivity, and is left out of the shares of the heat and of the medians.", "This cell is nearly made up of copies of a smaller one, whose branches it folds together, so tunnelling's share isn't settled. In our test, on structures that a learned potential relaxed and with its forces, practically pure MgO, Si and AlN in cells of 16 to 64 atoms got 11 to 25% less conductivity than in their own cells, and up to 22% of it counted as tunnelling, against under 1%.", "The crystal is taken as perfectly ordered, and any mixing of its elements on one kind of site, as in a solid solution, would usually lower the conductivity, and greatly if their masses differ widely.", "An element's sites are numbered in the order in which the structure lists them.", "The heat capacity and the diffusivity too are the vibrations' alone.", "Wavevectors q are in the reciprocal axes of the conventional cell.", "The remaining notes are on the crystal's structure and ground state.", "r²SCAN can choose the wrong magnetic order, or give one to a crystal that really has none."], "caution": "The crystal's structure or ground state is in some doubt; see the notes after the results.", "structure": {"cell": {"a": 6.68, "b": 11.579, "c": 6.645, "beta": 109.29}, "sites": [["Zn", "4a", 0.0001, 0.0836, -0.0002], ["Zn", "4a", 0, 0.2475, 0.5], ["Mn", "4a", 0.501, 0.083, 0.4997], ["S", "4a", 0.1185, 0.0822, 0.3723], ["S", "4a", 0.1286, 0.2463, 0.8732], ["S", "4a", 0.1298, 0.412, 0.3804]], "relaxed_in": "r²SCAN", "starting_structure": "a calculated one from the Alexandria database"}, "values": {"conductivity_W_per_m_K": 22, "conductivity_by_axis_W_per_m_K": {"a": 23, "b": 21, "c": 22}, "principal_conductivities_W_per_m_K": [21, 22, 23], "isotopically_pure_conductivity_W_per_m_K": 23, "conductivity_in_100_nm_grains_W_per_m_K": 7.5, "conductivity_by_axis_within_one_100_nm_grain_W_per_m_K": {"a": 7.8, "b": 7.0, "c": 7.9}, "frequency_below_which_heat_is_carried_in_100_nm_grains_cm-1": {"50%": 64, "90%": 136}, "percent_of_heat_by_the_lowest_three_branches_in_100_nm_grains": 65, "lattice_thermal_diffusivity_mm2_per_s": 12, "isochoric_heat_capacity_MJ_per_m3_K": 1.86, "heat_carriers": {"median_free_path_nm": 270, "median_speed_km_per_s": 2.7, "median_lifetime_ps": 91, "percent_of_heat_capacity_that_carries_half_the_heat": 0.91}, "frequency_below_which_heat_is_carried_cm-1": {"50%": 50, "90%": 83}, "percent_of_heat_by_frequency_cm-1": {"0 to 20": 7, "20 to 40": 26, "40 to 60": 37, "60 to 80": 20, "80 to 100": 3, "100 to 120": 2, "120 to 140": 3, "over 140": 3}, "percent_of_heat_by_branch": {"1": 29, "2": 31, "3": 25, "4": 3, "5": 2, "6": 1, "7 to 36": 9}, "modes_that_carry_the_most_heat": [{"branch": 3, "at": "q = (1/9, 1/5, 0)", "equivalent_wavevectors": 4, "frequency_cm-1": 43, "speed_km_per_s": 5.2, "lifetime_ps": 160, "percent_of_heat": 2.5}, {"branch": 3, "at": "q = (0, 1/5, 0)", "equivalent_wavevectors": 2, "frequency_cm-1": 31, "speed_km_per_s": 5.3, "lifetime_ps": 250, "percent_of_heat": 2.5}, {"branch": 3, "at": "q = (0, 1/5, 1/9)", "equivalent_wavevectors": 4, "frequency_cm-1": 43, "speed_km_per_s": 5.2, "lifetime_ps": 140, "percent_of_heat": 2.3}, {"branch": 3, "at": "q = (1/9, 1/5, −1/9)", "equivalent_wavevectors": 4, "frequency_cm-1": 50, "speed_km_per_s": 5.5, "lifetime_ps": 130, "percent_of_heat": 2.2}, {"branch": 3, "at": "q = (0, 0, 1/9)", "equivalent_wavevectors": 2, "frequency_cm-1": 33, "speed_km_per_s": 5.6, "lifetime_ps": 160, "percent_of_heat": 1.7}, {"branch": 3, "at": "q = (1/9, 0, 0)", "equivalent_wavevectors": 2, "frequency_cm-1": 34, "speed_km_per_s": 5.8, "lifetime_ps": 150, "percent_of_heat": 1.7}, {"branch": 3, "at": "q = (1/9, 0, −1/9)", "equivalent_wavevectors": 2, "frequency_cm-1": 34, "speed_km_per_s": 4.9, "lifetime_ps": 180, "percent_of_heat": 1.6}, {"branch": 1, "at": "q = (0, 1/5, 1/9)", "equivalent_wavevectors": 4, "frequency_cm-1": 20, "speed_km_per_s": 2.9, "lifetime_ps": 240, "percent_of_heat": 1.2}], "heat_capacity_weighted_anharmonic_linewidth_percent_of_frequency": 1.8, "cubic_forces_at_classical_thermal_displacements_percent_of_harmonic": 21, "four_phonon_percent_of_heat_carrying_phonons_scattering": 22, "tunnelling_percent_of_conductivity": null}, "ground_state": {"method": "r²SCAN", "program": "dft", "energy_above_hull_meV_per_atom": 13, "magnetic_order": "antiferromagnetic"}, "notes_on_the_results": {"notes": ["The direction of the lowest principal value lies along b.", "The forces are those of the antiferromagnetic state that was calculated, at 0 K. Its spins then have less symmetry than the crystal, so the fit averages the force constants over their domains, and misses the harmonic forces by 0.7%. Heat that the spins carry is left out, and so is their scattering of phonons. That scattering would lower the lattice's part, above all where the spins are disordered. In our test at 300 K, MnF₂, MnO and MnTe, and NiO and Fe₂O₃ with a U, came out at 0.7 to 1.4 times their measured conductivities, but Cr₂O₃ at 3.4 times.", "The conductivity would be 31% higher without four-phonon scattering, and 1% higher in the relaxation-time approximation.", "Our own correction for the longest sound waves, which phono3py's mesh samples poorly, gives 12% of the conductivity.", "The grains' walls are taken to scatter every phonon. The conductivity in grains includes 0.25 W/(m K) of tunnelling, which was calculated again with the walls' scattering added to the modes' widths. The values by axis within one grain include tunnelling.", "By the fitted force constants, the lowest optical mode at Γ is 68 cm⁻¹, moving the atoms mostly along a, with 56% of its kinetic energy on Zn (31% on Zn1 and 25% on Zn2), 26% on S (11% on S3) and 18% on Mn; and the lowest mode of the waves that double the cell, at q = (0, 0, 1/2), is 53 cm⁻¹, with 50% of its kinetic energy on Zn (25% on Zn2 and 25% on Zn1), 30% on S (11% on S3) and 21% on Mn. A mode can be low because its atoms are heavy, so these shares needn't show which atom is held most loosely.", "A separate calculation of its harmonic spectrum, by frozen waves, found no imaginary mode at its own wavevectors.", "The remaining notes are on the crystal's structure and ground state.", "Without a U, the gap in r²SCAN of a compound with moments on an open d shell can be several times too narrow."]}, "run_times": {"this_property": ["Drawing of randomly displaced supercells: 2 s on 4 vCPUs (AMD EPYC).", "r²SCAN single point, 74 runs (spin-polarised): from 15 s (72 atoms, 4 k-points) to 98 s (120 atoms, 2×2×2 k-mesh) on 16 vCPUs (AMD EPYC), summing to 62 min.", "PBEsol+U single point, 2 runs (24 atoms, spin-polarised): 16 s (24 k-points) and 29 s (96 k-points) on 16 vCPUs (AMD EPYC).", "PBEsol+U relaxation (24 atoms, 24 k-points, spin-polarised, 4 steps): 19 s on 16 vCPUs (AMD EPYC).", "PBEsol+U single point with band energies, 2 runs (24 atoms, 96 k-points, spin-polarised): 32 s (bands at 7 k-points) and 80 s (bands at 103 k-points) on 16 vCPUs (AMD EPYC).", "PBEsol+U DFPT permittivity and Born charges with their ground state (24 atoms, 32 k-points, further k-points of its own for the field's response, spin-polarised): 1.9 min on 16 vCPUs (AMD EPYC).", "phono3py and FourPhonon, phonon Boltzmann transport with three-phonon scattering and randomly sampled four-phonon processes, after a fit of force constants to given forces (12 atoms, 810 three-phonon q-points): 8.4 min on 16 vCPUs (Intel Xeon).", "Together these used 20 vCPU-hours."]}}